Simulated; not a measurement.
{"formula": "ScGa2Si", "space_group": "P4/mmm", "property": "Bader charges", "method": {"name": "r²SCAN, with Bader's analysis of the density", "program": "our DFT code", "known_error": "In our tests on over 100 crystals, our DFT code's and VASP's mean charges of an element differed by 0.01 e in the median, and by about 0.3 e at most, in perchlorates, where our DFT code's match a calculation with all the electrons."}, "notes": ["A Bader charge is not an oxidation state: in a salt it's usually smaller, and in an alloy it also counts how the atoms share the space.", "Our own script averages the atoms' charges, and gives any maximum of the density on a bond between two like atoms of a non-metal or metalloid to those atoms.", "Electrons between the atoms, as in an electride, count as an atom's unless the density has a maximum there."], "structure": {"cell": {"a": 3.956, "c": 4.241}, "sites": [["Sc", "1a", 0, 0, 0], ["Ga", "2e", 0, 0.5, 0.5], ["Si", "1c", 0.5, 0.5, 0]], "relaxed_in": "r²SCAN", "starting_structure": "a calculated one from the Alexandria database"}, "values": {"mean_charges_e": {"Sc": 1.44, "Ga": -0.3, "Si": -0.83}, "mean_basin_volumes_Å3": {"Sc": 10.8, "Ga": 17.6, "Si": 20.4}}, "ground_state": {"method": "r²SCAN", "program": "our DFT code", "energy_above_hull_meV_per_atom": 109, "magnetic_order": "none"}, "run_times": {"this_property": ["Our DFT code, r²SCAN single point with Bader charges (4 atoms, 3,136 k-points): 16 s on 4 vCPUs (AMD EPYC)."]}}